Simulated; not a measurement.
{"formula": "PuVO3", "space_group": "P-1", "property": "band gap", "method": {"name": "HSE06, without phonons or spin–orbit coupling", "program": "dft", "known_error": "We have no test on such magnets, and in our tests on four magnetic dioxides of actinides HSE06 missed the measured gap by 0.3 eV on average."}, "notes": ["Whether the gap is direct is judged in the zone of the magnetic cell, which is twice as large as the crystal's primitive cell and folds its bands.", "HSE06 can hold up moments and open a false gap in a compound that is really a metal, as many with one d electron or a mixed valence are.", "HSE06 with spin–orbit coupling isn't set up here for magnets.", "Spin–orbit coupling, which is left out, splits a partly filled f shell, and may change this gap markedly.", "The remaining notes are on the crystal's structure and ground state.", "A partly filled 5f shell has several states in r²SCAN, and a calculation can end in one that is up to 0.1 eV per atom above the lowest, with another gap and another ranking of the magnetic orders.", "r²SCAN puts the filled 5f levels of plutonium too high and the empty ones too low, so the real gap may be much wider than r²SCAN's, as it was by 1.5 to 2 eV in our tests of three dioxides.", "The ground state's band edges weren't searched for again with spin–orbit coupling, so its gap with that may be too wide. The ground state's two gaps alone don't show whether spin–orbit coupling has inverted the bands.", "r²SCAN+U can choose the wrong magnetic order, or give one to a crystal that really has none.", "With a U, an order of the d orbitals can distort a crystal far more than it really does."], "caution": "The crystal's structure or ground state is in some doubt; see the notes after the results.", "values": {"band_gap_eV": 2.5, "gap_type": "indirect", "least_direct_gap_eV": 2.53, "band_gap_with_spin_orbit_eV": null, "sizes_of_the_largest_moments_within_atomic_spheres_μB": {"Pu": 4.4, "V": 1.49}}, "structure": {"cell": {"a": 5.506, "b": 5.597, "c": 7.642, "alpha": 90.22, "beta": 90.23, "gamma": 90.1}, "sites": [["Pu", "2i", 0.0031, 0.5432, 0.25], ["Pu", "2i", 0.4935, 0.0447, 0.25], ["V", "1a", 0, 0, 0], ["V", "1b", 0, 0, 0.5], ["V", "1e", 0.5, 0.5, 0], ["V", "1h", 0.5, 0.5, 0.5], ["O", "2i", 0.0809, 0.0182, 0.7507], ["O", "2i", 0.1894, 0.3009, 0.0405], ["O", "2i", 0.1975, 0.3108, 0.4603], ["O", "2i", 0.3013, 0.8091, 0.4604], ["O", "2i", 0.3101, 0.7994, 0.0386], ["O", "2i", 0.4217, 0.5193, 0.7502]], "relaxed_in": "r²SCAN+U (U = 1 eV on V)", "starting_structure": "a calculated one from the Materials Project"}, "ground_state": {"method": "r²SCAN+U", "program": "dft", "energy_above_hull_meV_per_atom": 0, "band_gap_eV": 0.45, "band_gap_with_spin_orbit_eV": 0.21, "magnetic_order": "antiferromagnetic"}, "notes_on_the_results": {"notes": ["The remaining notes are on the crystal's structure and ground state.", "The crystal's structure is within 0.1 Å of space group Pnma.", "The crystal's relaxation began in space group Pnma with 20 atoms in the primitive cell, and didn't keep that symmetry.", "The ground state's moments on plutonium are the spins alone, without the orbital moments that spin–orbit coupling brings. The real moments on plutonium, and their order, may be quite different, or they may vanish."]}, "run_times": {"this_property": ["HSE06 single point with band energies, 2 runs (40 atoms, 16 k-points, bands at 1 k-point, spin-polarised): 13 to 31 min each on 32 vCPUs (AMD EPYC).", "PBEsol+U single point, 2 runs (40 atoms, 8 k-points, spin-polarised): 31 s to 3.2 min each on 4 vCPUs.", "PBEsol+U search for the lowest filling of the orbitals (40 atoms, 8 k-points, spin-polarised, light settings): 4.8 min on 16 vCPUs (Intel Xeon).", "Together these used 25 vCPU-hours."]}}